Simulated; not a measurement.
{"property": "adsorption energy beyond DFT", "adsorbate": "O", "adsorbate_name": "oxygen atom", "adsorbate_formula": "O", "surface": "TiN(111), with a full layer of O in the places of the next N", "series": ["Adsorption of single atoms on TiN(111), with a full layer of O in the places of the next N, changing the element", "Adsorption of OHx on TiN(111), with a full layer of O in the places of the next N, changing the number of H", "Adsorption of O on TiN(111), changing how the surface is ended"], "definition": "The energy of the slab with one adsorbate, less those of the relaxed clean slab and the free adsorbate, so that a negative one means binding. It has no zero-point, thermal or spin–orbit term.", "slab": "The slab was cut from the bulk crystal, with 7 atomic layers, of which 4 are Ti. The lowest 3 are held at the bulk's places. A held layer of O covers its back. Its cell has 48 Ti, 36 N and 24 O, and one adsorbate on one side, which is 1.08 per nm².", "structures": "A value beyond DFT is from single points on r²SCAN+rVV10's lattice and structures, and not at its own minimum. The structure with the adsorbate is the lowest found in which it stays whole, from poses that learned potentials proposed. It is bonded to 1 Ti of the surface. Within the slab 3 Ti–N bonds opened.", "methods": {"RPA": "Exact exchange and the RPA's correlation on PBEsol's orbitals, with PAW, cutoffs of 570 eV for the orbitals and 200 eV for the response, and the DFT code's own corrections for that cutoff and for the mesh. It takes the whole slab, without spin, in a cell 24 Å high, with a shifted 2×2 mesh, and the free adsorbate in a box, spin-polarised, with 2 unpaired electrons. The slab has Fermi–Dirac smearing of 0.1 eV.", "the functionals": "Plane-wave PAW DFT, with a dipole correction and Gaussian smearing of 0.2 eV, extrapolated to none. r²SCAN+rVV10 relaxed the slabs at a cutoff of 570 eV with a shifted 2×2 mesh, and their energies are single points with a shifted 3×3 mesh. rev-vdW-DF2, vdW-DF2 and RPBE each relaxed the lowest structure and its references again, with no search of its own (so a looser form may be lower in it) and with the slab scaled to its own lattice, at 510 eV (570 for vdW-DF2). The free adsorbate is in a box, at Γ with 0.01 eV of smearing. The DFT code's cutoffs are the middle of a smooth edge, and its single points have its search for lower electronic states. The slab's runs have no spin, and that with the adsorbate was tested for a magnetic state."}, "known_errors": {"beyond DFT": "This sort of face and adsorbate is unchecked against measurements. In tests of convergence alone, a finer mesh or a higher response cutoff moved the RPA by 0.01 eV (1%) on average.", "the functionals": "This sort of face wasn't checked against measurements. On others r²SCAN+rVV10 mostly bound small adsorbates too strongly, with mean errors of 23% for atoms, radicals and CO on bare metals, 31% for other molecules there and 41% on bare conducting compounds. Against the RPA on its own structures, on Cu, Ru, Mo and TiN, r²SCAN+rVV10 bound molecules more strongly by 0.42 eV on average (44%, in 38 cases), and atoms and radicals by 0.45 eV (12%, in 17). rev-vdW-DF2 did so by 21% and 13%. In 70 random cases, two searches that were at least as thorough as this one differed by over 0.05 eV in five (by up to 1.2 eV, or about 50%), and in a sixth only one of them found a minimum with the molecule whole. So a lower structure is missed in a few per cent or more. In 25 cases, 1.3 to 2 times the area moved the energy by 0.02 eV on average (1%), and 0.19 at most. On ten metallic faces two more held layers moved CO's and O's energies by 0.06 eV on average (2%), and by 0.13 at most."}, "notes": ["The full, ordered layer is an idealised ending."], "adsorption_energy_eV": {"RPA": -4.74, "r²SCAN+rVV10": -5.4, "rev-vdW-DF2": -5.45, "vdW-DF2": -6.13, "RPBE": -5.44}, "agreement": "All the methods agree on the sign.", "structure": {"about": "In Å, from the slab's nearest atom, with z along the outward normal.", "cell_ang": [[10.347, 0.0, 0.0], [-5.174, 8.961, 0.0], [0.0, 0.0, 26.0]], "adsorbate": ["O 0.00 0.00 1.60"], "nearest_atoms_of_the_slab": ["Ti 0.00 0.00 0.00", "O 1.81 0.00 -0.75", "O -0.90 1.57 -0.75", "O -0.90 -1.57 -0.75", "O 1.72 2.98 -0.86", "O 1.72 -2.99 -0.86", "O -3.44 0.00 -0.86", "Ti 2.52 -1.45 -1.83", "Ti -2.52 1.45 -1.83", "Ti -2.52 -1.45 -1.83", "N -1.79 0.00 -3.07", "N 0.89 -1.55 -3.07", "N 0.89 1.54 -3.07"]}, "run_times": ["the RPA on PBEsol's orbitals, in the DFT code, 2 runs (108 to 109 atoms): 157 to 159 s each on one H200.", "the RPA on PBEsol's orbitals, in the DFT code (1 atoms): 11 s on one H100."]}